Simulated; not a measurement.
{"formula": "MoCrB2", "space_group": "I4_1md", "property": "altermagnetism and spin splitting", "method": {"name": "r²SCAN", "program": "dft", "known_error": "Its classing of a given order agreed with a second analysis for all 137 antiferromagnets in our tests, so it is as sure as the calculated order and structure."}, "notes": ["In the calculated order, spins are opposed in all of the Cr–Cr pairs at 3.04 Å and in none at 4.29 Å. The real crystal's pattern can be another.", "The remaining notes are on the crystal's structure and ground state.", "r²SCAN puts the magnetic metals Cr, Fe and Co too low in energy beside many of their compounds, so one that has been made can seem unstable, most of all where that element is among its competing phases.", "r²SCAN can give a metal moments that are too large, or that the real one lacks, and can choose the wrong order."], "structure": {"cell": {"a": 3.037, "c": 16.335}, "sites": [["Mo", "4a", 0, 0, 0], ["Cr", "4a", 0, 0, 0.394], ["B", "4a", 0, 0, 0.5446], ["B", "4a", 0, 0, 0.8565]], "relaxed_in": "r²SCAN", "starting_structure": "a calculated one from the Open Quantum Materials Database"}, "values": {"is_altermagnet": false, "largest_spin_moment_within_a_sphere_μB": 1.08}, "ground_state": {"method": "r²SCAN", "program": "dft", "energy_above_hull_meV_per_atom": 29, "magnetic_order": "antiferromagnetic"}, "notes_on_the_results": {"notes": ["It isn't an altermagnet, since a translation takes one spin's atoms to the other's, which makes the two spins' bands the same at every k-point. None of the orders that were searched is one."]}}